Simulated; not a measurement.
{"series": "Responses to fields and strains: Fluorite oxides with 2 In on cation sites and 1 anion vacancy, in a cell of 32 formula units, as a (111) film at +2% strain", "what_changes": "the host", "about": "These values are gathered from the members' own records, and the series may have further members that aren't given here. A pair of members is compared in the methods that have both. The methods disagree on it if two put it in opposite orders, each by more than any stated margin, and it's otherwise too close to tell if one is within that margin. Signs are counted likewise. A percentage is null where the mean size is within the margin. Agreement between methods doesn't show that they're right.", "quantities": [{"quantity": "the polar phase's static permittivity normal to the film", "methods_and_checks": ["DFT, for one domain at 0 K, from structures that the learned potential PET-MAD proposed. Each functional has its own relaxations. Against measurements, the static permittivity of stress-free cells in r²SCAN+rVV10 had errors of −31 to +145% (8 values) in HfO2 and its alloys and −11 to +27% (6 values) in ZrO2 and its alloys."], "members": [{"member": "HfO2", "r²SCAN+rVV10": 21.1, "r²SCAN": 22.0, "PBEsol": 22.5, "LDA": 21.2}, {"member": "ZrO2", "r²SCAN+rVV10": 26.7, "r²SCAN": 27.9, "PBEsol": 27.7, "LDA": 26.1}], "agreement": {"margin": 0.3, "all methods": {"on_each_member's_sign": {"agree": 2, "disagree": 0}, "on_each_pair's_order": {"agree": 1, "disagree": 0}}, "r²SCAN against r²SCAN+rVV10": {"on_each_member's_sign": {"agree": 2, "disagree": 0}, "on_each_pair's_order": {"agree": 1, "disagree": 0}, "mean_difference": 1.05, "mean_absolute_difference_as_percent_of_the_mean_size": 4.4, "mean_absolute_difference_in_changes_between_members_as_percent_of_their_mean_size": 5.4}, "PBEsol against r²SCAN+rVV10": {"on_each_member's_sign": {"agree": 2, "disagree": 0}, "on_each_pair's_order": {"agree": 1, "disagree": 0}, "mean_difference": 1.2, "mean_absolute_difference_as_percent_of_the_mean_size": 5.0, "mean_absolute_difference_in_changes_between_members_as_percent_of_their_mean_size": 7.1}, "LDA against r²SCAN+rVV10": {"on_each_member's_sign": {"agree": 2, "disagree": 0}, "on_each_pair's_order": {"agree": 1, "disagree": 0}, "mean_difference": -0.25, "mean_absolute_difference_as_percent_of_the_mean_size": 1.5, "mean_absolute_difference_in_changes_between_members_as_percent_of_their_mean_size": 12.5}}}, {"quantity": "the polar phase's e33, in C/m²", "methods_and_checks": ["DFT, for one domain at 0 K, from structures that the learned potential PET-MAD proposed. Each functional has its own relaxations. Signs are for an axis along the polarisation, as counted from the fluorite structure. This quantity wasn't checked against measurements in HfO2 or ZrO2."], "members": [{"member": "HfO2", "r²SCAN+rVV10": -1.3, "r²SCAN": -1.4, "PBEsol": -1.27, "LDA": -1.24}, {"member": "ZrO2", "r²SCAN+rVV10": -1.41, "r²SCAN": -1.42, "PBEsol": -1.35, "LDA": -1.4}], "agreement": {"margin": 0.015, "all methods": {"on_each_member's_sign": {"agree": 2, "disagree": 0}, "on_each_pair's_order": {"agree": 1, "disagree": 0}}, "r²SCAN against r²SCAN+rVV10": {"on_each_member's_sign": {"agree": 2, "disagree": 0}, "on_each_pair's_order": {"agree": 1, "disagree": 0}, "mean_difference": -0.055, "mean_absolute_difference_as_percent_of_the_mean_size": 4.1, "mean_absolute_difference_in_changes_between_members_as_percent_of_their_mean_size": 81.8}, "PBEsol against r²SCAN+rVV10": {"on_each_member's_sign": {"agree": 2, "disagree": 0}, "on_each_pair's_order": {"agree": 1, "disagree": 0}, "mean_difference": 0.045, "mean_absolute_difference_as_percent_of_the_mean_size": 3.3, "mean_absolute_difference_in_changes_between_members_as_percent_of_their_mean_size": 27.3}, "LDA against r²SCAN+rVV10": {"on_each_member's_sign": {"agree": 2, "disagree": 0}, "on_each_pair's_order": {"agree": 1, "disagree": 0}, "mean_difference": 0.035, "mean_absolute_difference_as_percent_of_the_mean_size": 2.6, "mean_absolute_difference_in_changes_between_members_as_percent_of_their_mean_size": 45.5}}}, {"quantity": "the polar phase's d33 with its plane clamped, in pm/V", "methods_and_checks": ["DFT, for one domain at 0 K, from structures that the learned potential PET-MAD proposed. Each functional has its own relaxations. Signs are for an axis along the polarisation, as counted from the fluorite structure. This quantity wasn't checked against measurements in HfO2 or ZrO2."], "members": [{"member": "HfO2", "r²SCAN+rVV10": -0.6, "r²SCAN": -0.96, "PBEsol": -0.58, "LDA": -0.14}, {"member": "ZrO2", "r²SCAN+rVV10": 0.28, "r²SCAN": 0.27, "PBEsol": 0.19, "LDA": 0.87}], "agreement": {"margin": 0.05, "all methods": {"on_each_member's_sign": {"agree": 2, "disagree": 0}, "on_each_pair's_order": {"agree": 1, "disagree": 0}}, "r²SCAN against r²SCAN+rVV10": {"on_each_member's_sign": {"agree": 2, "disagree": 0}, "on_each_pair's_order": {"agree": 1, "disagree": 0}, "mean_difference": -0.185, "mean_absolute_difference_as_percent_of_the_mean_size": 42.0, "mean_absolute_difference_in_changes_between_members_as_percent_of_their_mean_size": 39.8}, "PBEsol against r²SCAN+rVV10": {"on_each_member's_sign": {"agree": 2, "disagree": 0}, "on_each_pair's_order": {"agree": 1, "disagree": 0}, "mean_difference": -0.035, "mean_absolute_difference_as_percent_of_the_mean_size": 12.5, "mean_absolute_difference_in_changes_between_members_as_percent_of_their_mean_size": 12.5}, "LDA against r²SCAN+rVV10": {"on_each_member's_sign": {"agree": 2, "disagree": 0}, "on_each_pair's_order": {"agree": 1, "disagree": 0}, "mean_difference": 0.525, "mean_absolute_difference_as_percent_of_the_mean_size": 119.3, "mean_absolute_difference_in_changes_between_members_as_percent_of_their_mean_size": 14.8}}}, {"quantity": "the tetragonal phase's static permittivity normal to the film, with its fourfold axis at about 55° to the film's normal", "methods_and_checks": ["DFT, for one domain at 0 K, from structures that the learned potential PET-MAD proposed. Each functional has its own relaxations. Against measurements, the static permittivity of stress-free cells in r²SCAN+rVV10 had errors of −31 to +145% (8 values) in HfO2 and its alloys and −11 to +27% (6 values) in ZrO2 and its alloys."], "members": [{"member": "HfO2", "note": "In every method the tetragonal cell has distorted with the cell's own period, and only 19 to 42% of the Hf and Zr that could have eight bonds keep them. That can halve its permittivity.", "r²SCAN+rVV10": 27.1, "r²SCAN": 33.3, "PBEsol": 28.8, "LDA": 26.7}, {"member": "ZrO2", "note": "In every method the tetragonal cell has distorted with the cell's own period, and only 53% of the Hf and Zr that could have eight bonds keep them. That can halve its permittivity.", "r²SCAN+rVV10": 27.2, "r²SCAN": 27.3, "PBEsol": 28.3, "LDA": 27.6}], "agreement": {"margin": 0.3, "all methods": {"on_each_member's_sign": {"agree": 2, "disagree": 0}, "on_each_pair's_order": {"agree": 0, "disagree": 1}}, "r²SCAN against r²SCAN+rVV10": {"on_each_member's_sign": {"agree": 2, "disagree": 0}, "on_each_pair's_order": {"agree": 0, "disagree": 0, "too_close_to_tell": 1}, "mean_difference": 3.15, "mean_absolute_difference_as_percent_of_the_mean_size": 11.6, "mean_absolute_difference_in_changes_between_members_as_percent_of_their_mean_size": null}, "PBEsol against r²SCAN+rVV10": {"on_each_member's_sign": {"agree": 2, "disagree": 0}, "on_each_pair's_order": {"agree": 0, "disagree": 0, "too_close_to_tell": 1}, "mean_difference": 1.4, "mean_absolute_difference_as_percent_of_the_mean_size": 5.2, "mean_absolute_difference_in_changes_between_members_as_percent_of_their_mean_size": null}, "LDA against r²SCAN+rVV10": {"on_each_member's_sign": {"agree": 2, "disagree": 0}, "on_each_pair's_order": {"agree": 0, "disagree": 0, "too_close_to_tell": 1}, "mean_difference": 0.0, "mean_absolute_difference_as_percent_of_the_mean_size": 1.5, "mean_absolute_difference_in_changes_between_members_as_percent_of_their_mean_size": null}}}, {"quantity": "the monoclinic phase's static permittivity normal to the film, with its long axis (when stress-free) at about 55° to the film's normal, its twofold axis at about 55° to the film's normal and the normal within its obtuse angle", "methods_and_checks": ["DFT, for one domain at 0 K, from structures that the learned potential PET-MAD proposed. Each functional has its own relaxations. Against measurements, the static permittivity of stress-free cells in r²SCAN+rVV10 had errors of −31 to +145% (8 values) in HfO2 and its alloys and −11 to +27% (6 values) in ZrO2 and its alloys."], "members": [{"member": "HfO2", "r²SCAN+rVV10": 18.7, "r²SCAN": 19.0, "PBEsol": 19.6, "LDA": 18.7}, {"member": "ZrO2", "r²SCAN+rVV10": 21.4, "r²SCAN": 21.7, "PBEsol": 22.2, "LDA": 20.9}], "agreement": {"margin": 0.2, "all methods": {"on_each_member's_sign": {"agree": 2, "disagree": 0}, "on_each_pair's_order": {"agree": 1, "disagree": 0}}, "r²SCAN against r²SCAN+rVV10": {"on_each_member's_sign": {"agree": 2, "disagree": 0}, "on_each_pair's_order": {"agree": 1, "disagree": 0}, "mean_difference": 0.3, "mean_absolute_difference_as_percent_of_the_mean_size": 1.5, "mean_absolute_difference_in_changes_between_members_as_percent_of_their_mean_size": 0.0}, "PBEsol against r²SCAN+rVV10": {"on_each_member's_sign": {"agree": 2, "disagree": 0}, "on_each_pair's_order": {"agree": 1, "disagree": 0}, "mean_difference": 0.85, "mean_absolute_difference_as_percent_of_the_mean_size": 4.2, "mean_absolute_difference_in_changes_between_members_as_percent_of_their_mean_size": 3.7}, "LDA against r²SCAN+rVV10": {"on_each_member's_sign": {"agree": 2, "disagree": 0}, "on_each_pair's_order": {"agree": 1, "disagree": 0}, "mean_difference": -0.25, "mean_absolute_difference_as_percent_of_the_mean_size": 1.2, "mean_absolute_difference_in_changes_between_members_as_percent_of_their_mean_size": 18.5}}}]}